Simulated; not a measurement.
{"formula": "ErIrSi", "space_group": "Pnma", "property": "surface energy and work function", "of": {"face": "(1 0 0)", "terminations": ["Ir, with Si at 0.31 Å beneath it as cut", "2 Er, with Ir at 1.06 Å beneath it as cut"]}, "method": {"name": "r²SCAN on a slab", "program": "our DFT code", "known_error": "In our r²SCAN tests, work functions were 0.2 eV too low on average and up to 0.7 (37 faces of 16 crystals), and five elements' mean surface energies within 21% of measurement; compounds' are untested."}, "notes": ["The surface stress is rough: in our test on one face of a metal, it went from 0.8 to 1.9 N/m with the mesh and the thickness.", "The cut breaks 19.4 Er–Ir (2.97 to 3.25 Å), 16.2 Er–Si (2.90 to 2.98 Å), 6.5 Er–Er (3.51 Å) and 6.5 Ir–Si (2.46 Å) bonds per nm², for the two new faces together.", "The slab's two sides differ, so its energy and stress are their means, and any pair of numbers is in the order of the terminations.", "The slab is bare and stoichiometric. A learned potential (PET-OMat) chose its cut and starting positions, from which r²SCAN relaxed it, with its middle held. A reconstruction may have been missed, and no other thickness was tried.", "The values leave out spin–orbit coupling.", "The remaining notes are on the crystal's structure and ground state.", "Er is calculated as trivalent, with its 4f electrons held in the core, so their moment and levels are left out. Its PAW file is pslibrary's, regenerated with an added f projector that was set by agreement with VASP.", "The ground state's values with spin–orbit coupling are our DFT code's without it, plus the changes that VASP finds in r²SCAN, since our DFT code can't add it with our PAW files that hold 4f electrons in the core."], "values": {"mean_surface_energy_J_per_m2": 1.95, "work_function_eV": [5.08, 3.28], "mean_tensile_surface_stress_averaged_over_directions_N_per_m": 2.4, "outer_atoms_move_out_from_slab_middle_A": [{"Ir": -0.37}, {"Er": -0.12}]}, "structure": {"cell": {"a": 6.773, "b": 4.192, "c": 7.372}, "sites": [["Er", "4c", 0.0017, 0.25, 0.188], ["Ir", "4c", 0.1569, 0.25, 0.566], ["Si", "4c", 0.2976, 0.25, 0.8891]], "relaxed_in": "r²SCAN", "starting_structure": "a measured one from the Crystallography Open Database", "slab": {"atoms": 24, "thickness_A": 13.5, "surface_cell": {"a": 4.19, "b": 7.37, "gamma": 90.0}}}, "ground_state": {"method": "r²SCAN", "program": "our DFT code", "energy_above_hull_meV_per_atom": 0, "magnetic_order_without_4f_moments": "none"}, "notes_on_the_results": {"notes": ["Another cut of this face gives 1.83 J/m²."]}, "run_times": {"this_property": ["The learned potential PET-OMat, first guess at the structure, which DFT may not use (12 atoms): 10 s on 4 vCPUs (AMD EPYC).", "The learned potential PET-OMat, screening and relaxations of candidate slabs, 3 runs (at most 112 atoms): from 33 s (1 face) to 3.4 min (14 faces) on 16 vCPUs, summing to 4.8 min.", "Our DFT code, r²SCAN relaxation in a fixed cell, 4 runs (cell with vacuum): from 26 s (24 atoms, 45 k-points, 5 steps) to 55 s (24 atoms, 45 k-points, 7 steps) on 16 vCPUs (AMD EPYC), summing to 2.9 min.", "Our DFT code, r²SCAN single point, 7 runs: from 16 s (12 atoms, 936 k-points) to 54 s (24 atoms, 104 k-points, cell with vacuum) on 16 vCPUs (AMD EPYC), summing to 4.0 min.", "Together these used 3.1 vCPU-hours.", "These runs were for 4 cuts of its faces together."]}}